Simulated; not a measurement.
{"step": "CH3CH(CH3)OH* → CH3C(CH3)OH* + H*", "covered_by": "CH2CHCH2*, 3 in the cell, or 3.0 a nm²", "face": "Rh(111)", "about": "Part of a network of reactions for the thermal atomic layer deposition of Rh on itself. The slab was cut from the crystal at rev-vdW-DF2's lattice (a = 3.811 Å), and is 6.6 Å thick, with its lowest 50% of atoms held. In rev-vdW-DF2's tests of this slab with Cl, CO and an adatom, a finer k-mesh than the energies' moved an energy of adsorption by up to 0.01 eV (0.6%), a wider cell (where the site was the same) by 0.04 eV (2.1%), and more held layers by 0.06 eV (3.0%), where the percentages are of those energies' mean size. The clean slab has no moment in rev-vdW-DF2, but r²SCAN+rVV10 has a magnetic state that is 3 meV an atom lower, which isn't used.", "method": "Plane-wave PAW DFT in our DFT code. rev-vdW-DF2 made the structures and vibrations, from starts that learned potentials proposed, and r²SCAN+rVV10, optB88-vdW and RPBE are single points on those structures. optB88-vdW is close kin to rev-vdW-DF2, so their agreement shows little. RPBE has no dispersion, so it binds large fragments too weakly, to the slab and to each other. A star marks what is adsorbed. Energies are electronic, with no zero-point energy unless they say so. PET-MAD ran with D3 dispersion. The slab is Rh64, with its lowest 32 atoms held, in a cell of 1.01 nm² by 25 Å, with a dipole correction. Its k-mesh is 2×2 shifted for structures and 3×3 shifted for energies, which are extrapolated from a Gaussian smearing of 0.2 eV. Each energy had a search for lower electronic states. rev-vdW-DF2's also tested for a magnet, and the other methods have spin only where it found one. In a bond or a structure the slab's atoms are marked (s) and the layer's (l), and z is from the slab's highest atom under the layer alone. Atoms count as bonded within 1.22 times the sum of their covalent radii plus 0.1 Å, and hollows of different stacking aren't told apart. Wavenumbers are with the slab held still, so by the reduced mass the stretch of a bond to one of its atoms is too low, by up to about half where that atom is much the lighter. The layer is held still too, so the stretch of a heavy atom's bond to one of its light atoms can be several times too low. The layer's copies are spectators, and whatever the equation names is added to them. Every structure has that same count, which stay whole on the slab but are arranged anew, and its energy is taken against the layer alone, as its own search arranged it, which needn't be the lowest way. What is added can squeeze the spectators into the rest of a small cell, which can cost more than on a wide face at this coverage. Only a metal atom that is added, bare or in a complex, may bond to spectators, and not if one of its ligands is their like. Any other bond to one counts as another species, and so as another step. Whether such a layer would form, or last at a process's temperature, isn't tested here. Each reactant and product is at its lowest found, in a cell of its own with the whole layer.", "the_layer_alone_in_rev-vdW-DF2": {"copies_by_their_bonds": {"C to 1 Rh (×3)": 3}}, "search": "The learned potential PET-MAD began 18 scans and 40 guesses with the bonds half made, tried tops in 112 further arrangements of the spectators, and refined the lowest. DFT tried 3 of its lowest paths, and a lower one may exist. Moves between sites, of the spectators too, are taken to be faster than the step.", "known_errors": ["Against 15 barriers of small molecules on Ru, Rh, Ir and NiAl, derived from measurements (three are those of functionals that match molecular beams, one of them RPBE), the mean absolute error was 0.41 eV (46% of the mean size) in rev-vdW-DF2, 0.50 (55%) in r²SCAN+rVV10, 0.35 (39%) in optB88-vdW and 0.16 (18%) in RPBE. On average rev-vdW-DF2 put the 7 from the gas 0.56 eV (77%) too low, the 5 splittings on the surface 0.29 eV (31%) too low and the 3 recombinations 0.28 eV (22%) too high. In rev-vdW-DF2, 29 differences between them of over 0.2 eV (0.87 on average) were 58% off, and 86% had the right sign. So rev-vdW-DF2 missed our pass mark (0.2 eV and 25%, with differences under 50% off and 85% right in sign). RPBE met it. Trends between faces are barely tested. No measured case had a halogen, a precursor or a large ligand, or was on Mo or a silicide.", "That check is of clean faces. Among spectators only two values were checked, water's binding among O on Ru and CO's barrier to burning among O on Rh (with 0.44 of a layer, against the measured 0.5), and the mean absolute error was 0.18 eV (20% of the mean size) in rev-vdW-DF2, 0.33 (37%) in r²SCAN+rVV10, 0.18 (21%) in optB88-vdW and 0.27 (30%) in RPBE. These are too few for a pass.", "A lower arrangement may exist. A fragment that is no step's reactant has seldom had such a start.", "Of 161 random states and tops on covered faces, a search twice as long from another seed found one lower by over 0.1 eV for 29 (18%), by 1.12 eV at most, and only a higher one for 25. It found one for 1 of the 2 that had none.", "In 14 random cases with no spin in the narrower cells, VASP's r²SCAN+rVV10 gave the saddles' heights over their two ends within 0.008 eV of this program's on average (1.0% of their mean size), and 0.04 eV at worst."], "outcome": "The top is a saddle that was converged on DFT's forces, with a negative curvature along its mode. DFT relaxations from its two sides gave the structures before and after it. Those could stop at 0.05 eV/Å, so either may be a shelf and no true minimum.", "top_above_the_reactants_eV": {"covered": {"rev-vdW-DF2": 1.07, "r²SCAN+rVV10": 0.96, "optB88-vdW": 1.19, "RPBE": 1.75, "range": "0.79 eV, 64% of their mean size (0.23 eV without RPBE)"}, "clean": {"rev-vdW-DF2": 0.79, "r²SCAN+rVV10": 0.76, "optB88-vdW": 0.88, "RPBE": 1.1}}, "top_above_the_free_molecule_eV": {"covered": {"rev-vdW-DF2": 0.4, "r²SCAN+rVV10": 0.16, "optB88-vdW": 0.39, "RPBE": 2.15, "range": "1.99 eV, 257% of their mean size (0.24 eV without RPBE)", "signs": "agree"}, "clean": {"rev-vdW-DF2": -0.04, "r²SCAN+rVV10": -0.27, "optB88-vdW": -0.02, "RPBE": 1.16}}, "rise_of_the_top_from_the_clean_face_eV": {"rev-vdW-DF2": 0.44, "r²SCAN+rVV10": 0.43, "optB88-vdW": 0.41, "RPBE": 0.99, "range": "0.58 eV, 102% of their mean size (0.03 eV without RPBE)", "signs": "agree"}, "rates": {"about": "By transition-state theory, at kT/h over the highest in free energy of the top and the two sides, with no tunnelling, diffusion or count of equivalent paths. Where two fragments meet, a constant is per site, and is to be multiplied by both coverages. The adsorbate's atoms vibrate harmonically on a rigid slab, with imaginary modes and those under 50 cm⁻¹ raised to that, which understates the entropy of what is loosely bound. They leave out the layer's own vibrations and the entropy of its arrangements. The products apart have no energy here, so no rise to them is counted.", "°C": [200, 300, 400], "forward": {"rev-vdW-DF2_zero_point_change_to_the_top_eV": -0.15, "rev-vdW-DF2_prefactor_over_the_top_at_300_°C_per_s": "3.1e+11", "log10_rate_constant_per_s": {"rev-vdW-DF2": [1.6, 3.4, 4.6], "r²SCAN+rVV10": [2.8, 4.4, 5.5], "optB88-vdW": [0.4, 2.4, 3.8], "RPBE": [-5.6, -2.6, -0.5], "range": [8.4, 7.0, 6.0], "range_without_RPBE": [2.4, 2.0, 1.7]}}, "from_the_gas": {"about": "Of an ideal gas that is trapped at every collision, and then either leaves or takes this step, on 15 sites a nm². It assumes a free way to where the path begins, which may be a ready hole in the layer, so the real chance may be orders of magnitude lower.", "collisions_per_site_and_s_at_10_Pa": [10000.0, 9500.0, 8700.0], "log10_chance_per_collision_if_the_way_in_is_free": {"rev-vdW-DF2": [-7.8, -7.1, -6.6], "r²SCAN+rVV10": [-5.2, -5.0, -4.8], "optB88-vdW": [-7.7, -7.1, -6.6], "RPBE": [-26.4, -22.5, -19.7], "range": [21.2, 17.5, 14.9], "range_without_RPBE": [2.6, 2.1, 1.8]}}}, "in_rev-vdW-DF2": {"apart": {"CH3CH(CH3)OH*": "no bond to the slab", "H*": "H to 3 Rh"}, "along_the_path": {"before": {"eV_against_the_top_on_the_structures_mesh": -1.07, "parting_C5–H6_Å": 1.12, "bonded": "no bond to the slab"}, "top": {"eV_against_the_top_on_the_structures_mesh": 0.0, "parting_C5–H6_Å": 1.54, "bonded": "C to 1 Rh; H to 1 Rh; O to 1 Rh"}, "after": {"eV_against_the_top_on_the_structures_mesh": -0.78, "parting_C5–H6_Å": 2.57, "bonded": "C to 1 Rh; H to 3 Rh; O to 1 Rh"}}, "at_the_top": {"bonds_to_the_slab_Å": {"C5–Rh(s)": [2.37], "H6–Rh(s)": [1.59], "O11–Rh(s)": [2.34]}, "own_bonds_Å": {"C1–C5": 1.52, "C5–C7": 1.52, "C5–O11": 1.45}, "bader_charge_e": -0.01, "bader_charges_e": {"C1": 0.02, "C5": 0.35, "C7": 0.02, "O11": -1.02}, "work_function_eV": {"the_layer_alone": 4.13, "with_it": 3.83}, "wavenumbers_cm-1": "801i 86 99 112 138 204 252 278 295 391 429 476 505 572 754 894 908 975 1065 1075 1127 1281 1334 1350 1396 1409 1424 1435 2011 2861 2922 2950 2996 3014 3038 3215", "to_the_nearest_spectators_Å": ["H9–H(l) 1.97", "H10–H(l) 2.00", "H12–H(l) 2.10"], "structure_Å": "C1 0.00 0.00 2.87; H2 0.17 -1.05 3.15; H3 -0.84 0.03 2.15; H4 -0.28 0.57 3.77; C5 1.25 0.60 2.26; H6 1.53 -0.64 1.39; C7 2.44 0.54 3.20; H8 2.25 1.21 4.06; H9 3.36 0.86 2.69; H10 2.59 -0.48 3.58; O11 0.93 2.00 2.04; H12 1.77 2.44 1.76; Rh(s) 1.71 0.11 -0.01; Rh(s) 0.38 2.42 -0.20; H(l) 5.12 1.68 2.36; H(l) 3.69 -1.65 2.39; H(l) 1.52 4.38 2.53"}}, "notes": ["CH3CH(CH3)OH* is bound differently on the clean face (O to 1 Rh), so the two faces' values are of unlike states.", "In RPBE the reactant lies above the free molecule at this structure, so barriers and rates from that state mean little there."], "run_times": ["a search for a fragment's layers with the learned potential PET-MAD (136 atoms): 3,012 s on 16 vCPUs (AMD EPYC).", "anneals by molecular dynamics, and relaxations with a learned potential, and not DFT (88 atoms): 107 s on one shared H100.", "relaxations with a learned potential, and not DFT (88 atoms): 1 s on one shared H100.", "rev-vdW-DF2 relaxation of a slab in our DFT code, 5 runs (88 atoms): 83 to 105 s each on 16 vCPUs (AMD EPYC).", "rev-vdW-DF2 single point on a slab in our DFT code, with a search for lower electronic states, 3 runs (88 to 100 atoms): 38 to 350 s each on 16 vCPUs (AMD EPYC).", "a search for a fragment's poses with the learned potential PET-MAD (76 atoms): 473 s on 16 vCPUs (AMD EPYC).", "a search for a step's saddles with the learned potential PET-MAD, 2 runs (76 to 100 atoms): 1,093 to 1,764 s each on 16 vCPUs (AMD EPYC).", "a search for a fragment's poses among spectators with the learned potential PET-MAD (100 atoms): 340 s on 16 vCPUs (AMD EPYC).", "rev-vdW-DF2 search for a saddle and its ends in our DFT code, with the learned potential PET-MAD choosing the steps (100 atoms): 1,401 s on 16 vCPUs (Intel Xeon).", "r²SCAN+rVV10 single point on a slab in our DFT code, with a search for lower electronic states, 2 runs (88 to 100 atoms): 129 to 498 s each on 16 vCPUs (AMD EPYC, Intel Xeon).", "optB88-vdW single point on a slab in our DFT code, with a search for lower electronic states, 2 runs (88 to 100 atoms): 55 to 145 s each on 16 vCPUs (AMD EPYC, Intel Xeon).", "RPBE single point on a slab in our DFT code, with a search for lower electronic states, 2 runs (88 to 100 atoms): 43 to 44 s each on 16 vCPUs (AMD EPYC).", "rev-vdW-DF2 force constants of an adsorbate by finite differences in our DFT code, 2 runs (100 atoms): 478 to 765 s each on 16 vCPUs (AMD EPYC)."]}